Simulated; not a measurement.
{"formula": "Mg6In5", "space_group": "Cmmm", "property": "relaxed structure and formation energy", "method": {"name": "r²SCAN", "program": "dft", "known_error": "On alloys and other crystals with few anions or none in our tests, it missed measured formation enthalpies by 0.05 eV per atom and volumes by 1.5% on average. Its competing phases and elements may have used any of our builds. Put on one zero, their energies agreed within 0.13 meV per atom in nine of ten, but about one magnetic run in fifty ended in another state."}, "notes": ["A learned potential took the relaxation's first steps, and DFT finished it. No distortion of lower symmetry was looked for, except any that an order of spins or orbitals brings, so the crystal may be unstable against one.", "The hull is built from a list of measured and predicted phases of these elements, in the same method. Most of those were relaxed by a learned potential and then loosely by DFT, which in a few left the potential's cell as it was.", "The states at the Fermi level are averaged over about 0.1 eV.", "A label such as Mg1 counts that element's sites, in the structure's order.", "The formation energy is relative to hcp Mg and tetragonal In."], "structure": {"cell": {"a": 4.543, "b": 13.572, "c": 8.518}, "sites": [["Mg", "4k", 0, 0, 0.2671], ["Mg", "8n", 0, 0.3347, 0.2564], ["In", "2b", 0.5, 0, 0], ["In", "4i", 0, 0.1681, 0], ["In", "4j", 0, 0.1669, 0.5]], "relaxed_in": "r²SCAN", "before_relaxation": {"source": "a calculated one from the Alexandria database", "space_group": "C2/m", "cell": {"a": 4.629, "b": 13.778, "c": 8.491, "beta": 91.13}, "sites": [["Mg", "4i", 0.4962, 0, 0.7394], ["Mg", "8j", 0.0009, 0.1645, 0.2567], ["In", "2a", 0, 0, 0], ["In", "4g", 0, 0.3315, 0], ["In", "4h", 0, 0.336, 0.5]]}}, "values": {"formation_energy_eV_per_atom": -0.08, "energy_above_hull_meV_per_atom": 54, "cohesive_energy_eV_per_atom": 2.1, "band_gap_eV": 0.0, "states_at_fermi_level_per_eV_per_atom": 0.39, "unenhanced_sommerfeld_coefficient_mJ_per_K2_per_mol_of_atoms": 0.93, "density_g_per_cm3": 4.55, "volume_Å3_per_atom": 23.88, "magnetic_order": "none", "dimensions_of_bonding": 3, "is_polar": false, "nearest_neighbours_Å": {"Mg–In": 3.01}, "neighbours": {"Mg1": "6 In (2 at 3.01 and 4 at 3.22 Å) and 4 Mg at 3.19 Å", "Mg2": "7 In at 3.08 to 3.15 Å and 4 Mg (2 at 3.19 and 2 at 3.23 Å)", "In1": "8 Mg (4 at 3.13 and 4 at 3.22 Å) and 4 In at 3.22 Å [cuboctahedron]", "In2": "8 Mg (2 at 3.14, 4 at 3.15 and 2 at 3.22 Å) and 4 In (2 at 3.18 and 2 at 3.22 Å) [cuboctahedron]", "In3": "8 Mg (2 at 3.01 and 6 at 3.08 Å) and 2 In at 3.20 Å"}, "lowest_mixture_of_other_formulas": [{"formula": "MgIn", "space_group": "P4/mmm", "share_of_atoms": 0.727, "formation_energy_eV_per_atom": -0.136, "structure_is_from": "the Materials Project"}, {"formula": "Mg2In", "space_group": "P-62m", "share_of_atoms": 0.273, "formation_energy_eV_per_atom": -0.13, "structure_is_from": "the Materials Project"}], "energy_above_that_mixture_meV_per_atom": 54}, "notes_on_the_results": {"notes": ["The crystal's relaxation began in space group C2/m with 11 atoms in the primitive cell, and ended within 0.03 Å of the higher symmetry of space group Cmmm.", "No other structure of this formula was found to lie lower.", "No lower state came from starting with parallel or opposed spins."]}, "run_times": {"relaxation_and_ground_state": ["The learned potential PET-MAD, first guess at the structure, which DFT may not use (11 atoms): 13 s on 4 vCPUs (AMD EPYC).", "r²SCAN single point, 8 runs (11 atoms): from 14 s (120 k-points, light settings) to 37 s (120 k-points, spin-polarised, light settings) on 4 vCPUs (Intel Xeon), summing to 3.5 min.", "r²SCAN single point, 3 runs (22 atoms, spin-polarised, light settings): from 6 s (60 k-points) to 8 s (80 k-points) on 16 vCPUs (AMD EPYC), summing to 21 s.", "r²SCAN relaxation (11 atoms, 144 k-points, 7 steps): 18 s on 16 vCPUs (Intel Xeon).", "r²SCAN single point with band energies (11 atoms, 162 k-points, bands at 166 k-points): 7 s on 16 vCPUs (AMD EPYC).", "Together these used 27 vCPU-minutes."]}}